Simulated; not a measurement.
{"formula": "Nb4AlC3", "space_group": "P6_3/mmc", "property": "shifts of the vibrations at Γ with pressure", "method": {"name": "harmonic modes at Γ, from force constants by perturbation theory in r²SCAN, in cells with 2% less and more volume, with the shape and atoms relaxed", "program": "The DFT code, with our own scripts for the modes and their slopes", "known_error": "In our only test on a metal, Sb, the slope was nearly twice the measured one, while in 14 insulators without moments, half of 62 measured slopes, all under 10 cm⁻¹ per GPa, were met within 0.4."}, "notes": ["A Grüneisen parameter is −d ln ν/d ln V, and a slope is that times the frequency over the bulk modulus, both at zero pressure and 0 K.", "In our tests, two codes' Grüneisen parameters differed by up to 0.15 for lines above 170 cm⁻¹, and mostly by up to 0.4 for those from 90 to 150, and none under 90 was compared. For a line near 90 cm⁻¹ that pressure softens fast, they were −5.9 and −4.4.", "The k-points can move a metal's low modes far: in our tests a denser mesh raised one by half in one metal, and made a large imaginary one real in another."], "caution": "Some of these results are doubtful; see the notes after them.", "structure": {"cell": {"a": 3.142, "c": 24.278}, "sites": [["Nb", "4e", 0, 0, 0.157], ["Nb", "4f", "1/3", "2/3", 0.0551], ["Al", "2c", "1/3", "2/3", 0.25], ["C", "2a", 0, 0, 0], ["C", "4f", "1/3", "2/3", 0.6083]], "relaxed_in": "r²SCAN", "starting_structure": "a calculated one from the Materials Project"}, "values": {"highest_mode_slope_cm-1_per_GPa": 3.2, "highest_mode_gruneisen_parameter": 1.07, "least_gruneisen_parameter_of_modes_from_50_cm-1": 0.9, "modes": [{"frequency_cm-1": 53, "symmetry": "E2u", "allowed_in": "neither Raman nor infrared", "gruneisen_parameter": 2.2, "slope_cm-1_per_GPa": 0.5, "kinetic_energy_and_motion": "Nb 91%"}, {"frequency_cm-1": 78, "symmetry": "B2u", "allowed_in": "neither Raman nor infrared", "gruneisen_parameter": 2.2, "slope_cm-1_per_GPa": 0.8, "kinetic_energy_and_motion": "Nb 91%"}, {"frequency_cm-1": 84, "symmetry": "E2g", "allowed_in": "Raman", "gruneisen_parameter": 1.4, "slope_cm-1_per_GPa": 0.5, "kinetic_energy_and_motion": "Nb 81%"}, {"frequency_cm-1": 109, "symmetry": "E1g", "allowed_in": "Raman", "gruneisen_parameter": 1.8, "slope_cm-1_per_GPa": 0.9, "kinetic_energy_and_motion": "Nb 95%"}, {"frequency_cm-1": 131, "symmetry": "B1g", "allowed_in": "neither Raman nor infrared", "gruneisen_parameter": 0.9, "slope_cm-1_per_GPa": 0.6, "kinetic_energy_and_motion": "Nb 82%"}, {"frequency_cm-1": 148, "symmetry": "E1u", "allowed_in": "infrared", "gruneisen_parameter": 1.8, "slope_cm-1_per_GPa": 1.2, "kinetic_energy_and_motion": "Nb 62%, Al 37%"}, {"frequency_cm-1": 161, "symmetry": "E2g", "allowed_in": "Raman", "gruneisen_parameter": 2.1, "slope_cm-1_per_GPa": 1.5, "kinetic_energy_and_motion": "Nb 60%, Al 40%"}, {"frequency_cm-1": 168, "symmetry": "E2u", "allowed_in": "neither Raman nor infrared", "gruneisen_parameter": 1.6, "slope_cm-1_per_GPa": 1.2, "kinetic_energy_and_motion": "Nb 99%"}, {"frequency_cm-1": 174, "symmetry": "A1g", "allowed_in": "Raman", "gruneisen_parameter": 1.46, "slope_cm-1_per_GPa": 1.1, "kinetic_energy_and_motion": "Nb 95%"}, {"frequency_cm-1": 177, "symmetry": "E1g", "allowed_in": "Raman", "gruneisen_parameter": 1.75, "slope_cm-1_per_GPa": 1.4, "kinetic_energy_and_motion": "Nb 100%"}, {"frequency_cm-1": 183, "symmetry": "E1u", "allowed_in": "infrared", "gruneisen_parameter": 2.51, "slope_cm-1_per_GPa": 2.0, "kinetic_energy_and_motion": "Al 57%, Nb 43%"}, {"frequency_cm-1": 185, "symmetry": "E2g", "allowed_in": "Raman", "gruneisen_parameter": 2.35, "slope_cm-1_per_GPa": 1.9, "kinetic_energy_and_motion": "Nb 54%, Al 46%"}, {"frequency_cm-1": 237, "symmetry": "A2u", "allowed_in": "infrared", "gruneisen_parameter": 1.03, "slope_cm-1_per_GPa": 1.1, "kinetic_energy_and_motion": "Nb 82%, Al 16%"}, {"frequency_cm-1": 259, "symmetry": "B2u", "allowed_in": "neither Raman nor infrared", "gruneisen_parameter": 1.23, "slope_cm-1_per_GPa": 1.4, "kinetic_energy_and_motion": "Nb 99%"}, {"frequency_cm-1": 281, "symmetry": "B1g", "allowed_in": "neither Raman nor infrared", "gruneisen_parameter": 1.24, "slope_cm-1_per_GPa": 1.6, "kinetic_energy_and_motion": "Nb 84%, Al 15%"}, {"frequency_cm-1": 296, "symmetry": "A1g", "allowed_in": "Raman", "gruneisen_parameter": 1.04, "slope_cm-1_per_GPa": 1.4, "kinetic_energy_and_motion": "Nb 100%"}, {"frequency_cm-1": 338, "symmetry": "A2u", "allowed_in": "infrared", "gruneisen_parameter": 2.87, "slope_cm-1_per_GPa": 4.3, "kinetic_energy_and_motion": "Al 78%, Nb 22%"}, {"frequency_cm-1": 347, "symmetry": "B1g", "allowed_in": "neither Raman nor infrared", "gruneisen_parameter": 2.61, "slope_cm-1_per_GPa": 4.0, "kinetic_energy_and_motion": "Al 71%, Nb 29%"}, {"frequency_cm-1": 514, "symmetry": "E1u", "allowed_in": "infrared", "gruneisen_parameter": 1.49, "slope_cm-1_per_GPa": 3.4, "kinetic_energy_and_motion": "C 94%; stretches Nb–C"}, {"frequency_cm-1": 514, "symmetry": "E2u", "allowed_in": "neither Raman nor infrared", "gruneisen_parameter": 1.49, "slope_cm-1_per_GPa": 3.4, "kinetic_energy_and_motion": "C 94%; stretches Nb–C"}, {"frequency_cm-1": 591, "symmetry": "B2u", "allowed_in": "neither Raman nor infrared", "gruneisen_parameter": 1.33, "slope_cm-1_per_GPa": 3.5, "kinetic_energy_and_motion": "C 91%; stretches Nb–C"}, {"frequency_cm-1": 591, "symmetry": "A2u", "allowed_in": "infrared", "gruneisen_parameter": 1.33, "slope_cm-1_per_GPa": 3.5, "kinetic_energy_and_motion": "C 91%; stretches Nb–C"}, {"frequency_cm-1": 606, "symmetry": "E1u", "allowed_in": "infrared", "gruneisen_parameter": 1.19, "slope_cm-1_per_GPa": 3.2, "kinetic_energy_and_motion": "C 97%; stretches Nb–C"}, {"frequency_cm-1": 608, "symmetry": "E2u", "allowed_in": "neither Raman nor infrared", "gruneisen_parameter": 1.16, "slope_cm-1_per_GPa": 3.1, "kinetic_energy_and_motion": "C 97%; stretches Nb–C"}, {"frequency_cm-1": 614, "symmetry": "E2g", "allowed_in": "Raman", "gruneisen_parameter": 1.19, "slope_cm-1_per_GPa": 3.3, "kinetic_energy_and_motion": "C 95%; stretches Nb–C"}, {"frequency_cm-1": 616, "symmetry": "E1g", "allowed_in": "Raman", "gruneisen_parameter": 1.17, "slope_cm-1_per_GPa": 3.2, "kinetic_energy_and_motion": "C 95%; stretches Nb–C"}, {"frequency_cm-1": 629, "symmetry": "A1g", "allowed_in": "Raman", "gruneisen_parameter": 1.14, "slope_cm-1_per_GPa": 3.2, "kinetic_energy_and_motion": "C 95%; stretches Nb–C"}, {"frequency_cm-1": 629, "symmetry": "B1g", "allowed_in": "neither Raman nor infrared", "gruneisen_parameter": 1.13, "slope_cm-1_per_GPa": 3.2, "kinetic_energy_and_motion": "C 95%; stretches Nb–C"}, {"frequency_cm-1": 664, "symmetry": "B2u", "allowed_in": "neither Raman nor infrared", "gruneisen_parameter": 1.12, "slope_cm-1_per_GPa": 3.3, "kinetic_energy_and_motion": "C 99%; stretches Nb–C"}, {"frequency_cm-1": 664, "symmetry": "A2u", "allowed_in": "infrared", "gruneisen_parameter": 1.07, "slope_cm-1_per_GPa": 3.2, "kinetic_energy_and_motion": "C 99%; stretches Nb–C"}], "bulk_modulus_GPa": 225, "percent_change_of_axes_for_1_percent_of_volume": {"a": 0.3, "c": 0.4}}, "ground_state": {"method": "r²SCAN", "program": "dft", "energy_above_hull_meV_per_atom": 10, "magnetic_order": "none"}, "notes_on_the_results": {"notes": ["If it's really a metal, free electrons largely hide the infrared lines.", "A separate calculation of its harmonic spectrum, by frozen waves, found no imaginary mode at its own wavevectors."]}, "run_times": {"this_property": ["r²SCAN relaxation in a fixed cell, 5 runs (16 atoms, 512 k-points): from 12 s (2 steps) to 18 s (4 steps) on 16 vCPUs, summing to 73 s.", "r²SCAN DFPT Γ-point phonons with their ground state, 3 runs (16 atoms, 512 k-points): 7.7 to 8.3 min each on 16 vCPUs (AMD EPYC), summing to 24 min.", "Together these used 6.8 vCPU-hours."]}}